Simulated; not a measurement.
{"fragment": "SiH3Cl", "formula": "SiH3Cl", "covered_by": "Si*, 3 in the cell, or 2.6 a nm²", "face": "NiSi(111)", "about": "Part of a network of reactions for the thermal atomic layer deposition of NiSi on itself. The slab was cut from the crystal at rev-vdW-DF2's lattice (a = 5.156, b = 3.364, c = 5.600 Å), and is 8.2 Å thick, with its lowest 57% of atoms held and Ni and Si outermost. In rev-vdW-DF2 it had the lowest surface energy, by only 1 to 3%, of 39 endings of 9 low-index faces that aren't polar, each in its smallest cell, at chemical potentials midway between those of the film's equilibria with its two neighbouring solids. In rev-vdW-DF2's tests of this slab with Cl, CO and an adatom, a finer k-mesh than the energies' moved an energy of adsorption by up to 0.01 eV (0.8%), a wider cell (where the site was the same) by 0.009 eV (0.7%), and more held layers by 0.03 eV (2.3%), where the percentages are of those energies' mean size.", "method": "Plane-wave PAW DFT in our DFT code. rev-vdW-DF2 made the structures and vibrations, from starts that learned potentials proposed, and r²SCAN+rVV10, optB88-vdW and RPBE are single points on those structures. optB88-vdW is close kin to rev-vdW-DF2, so their agreement shows little. RPBE has no dispersion, so it binds large fragments too weakly, to the slab and to each other. A star marks what is adsorbed. Energies are electronic, with no zero-point energy unless they say so. PET-MAD ran with D3 dispersion. The slab is Ni42Si48, with its lowest 51 atoms held, in a cell of 1.16 nm² by 27.5 Å, with a dipole correction. Its k-mesh is 2×2 shifted for structures and 3×3 shifted for energies, which are extrapolated from a Gaussian smearing of 0.2 eV. Each energy had a search for lower electronic states. rev-vdW-DF2's also tested for a magnet, and the other methods have spin only where it found one. In a bond or a structure the slab's atoms are marked (s) and the layer's (l), and z is from the slab's highest atom under the layer alone. Atoms count as bonded within 1.22 times the sum of their covalent radii plus 0.1 Å, and hollows of different stacking aren't told apart. Wavenumbers are with the slab held still, so by the reduced mass the stretch of a bond to one of its atoms is too low, by up to about half where that atom is much the lighter. The layer is held still too, so the stretch of a heavy atom's bond to one of its light atoms can be several times too low. The layer serves as the surface. Its atoms stay near their places in the lowest arrangement found in which all touch the slab, and none of the slab's moves by over about 1.8 Å. Each energy is taken against that layer alone. Whatever the equation names is added to the whole layer. Whether such a layer would form, or last at a process's temperature, isn't tested here.", "the_layer_alone_in_rev-vdW-DF2": {"copies_by_their_bonds": {"Si to 2 Ni and 3 Si": 3}}, "known_errors": ["Against 9 binding energies of H, O and small molecules on Ru, Rh and Ir, derived from measurements, the mean absolute error was 0.33 eV (29% of the mean size) in rev-vdW-DF2, 0.49 (43%) in r²SCAN+rVV10, 0.33 (29%) in optB88-vdW and 0.29 (25%) in RPBE. In rev-vdW-DF2, all of them were too strong. RPBE's error is mostly that of NH₃ and two alkanes, which it binds too weakly or not at all. In rev-vdW-DF2, 7 differences between them of over 0.2 eV (0.61 on average) were 25% off, and 100% had the right sign. So rev-vdW-DF2 missed our pass mark (0.2 eV and 25%, with differences under 50% off and 85% right in sign). Trends between faces are barely tested. No measured case had a halogen, a precursor or a large ligand, or was on Mo or a compound.", "That check is of clean faces. Among spectators only two values were checked, water's binding among O on Ru and CO's barrier to burning among O on Rh (with 0.44 of a layer, against the measured 0.5), and the mean absolute error was 0.18 eV (20% of the mean size) in rev-vdW-DF2, 0.33 (37%) in r²SCAN+rVV10, 0.18 (21%) in optB88-vdW and 0.27 (30%) in RPBE. These are too few for a pass.", "A lower arrangement may exist. A fragment that is no step's reactant has seldom had such a start.", "Of 161 random states and tops on covered faces, a search twice as long from another seed found one lower by over 0.1 eV for 29 (18%), by 1.12 eV at most, and only a higher one for 25. It found one for 1 of the 2 that had none.", "In 14 random cases with no spin in the narrower cells, VASP's r²SCAN+rVV10 gave the saddles' heights over their two ends within 0.008 eV of this program's on average (1.0% of their mean size), and 0.04 eV at worst."], "search": "The learned potential PET-MAD relaxed 40 starts, and then 16 changes to the lowest. The starts brought the free molecule down onto the layer, so a lower form may lie behind a barrier. Another learned potential relaxed the lowest again, with more starts. DFT relaxed 5 of the proposed structures.", "reaction": "SiH3Cl(g) → SiH3Cl*", "its_energy_eV": {"covered": {"rev-vdW-DF2": -0.33, "r²SCAN+rVV10": -0.34, "optB88-vdW": -0.41, "RPBE": 0.16, "range": "0.57 eV, 184% of their mean size (0.08 eV without RPBE)", "signs": "differ, but only by RPBE's"}, "clean": {"rev-vdW-DF2": -0.35, "r²SCAN+rVV10": -0.37, "optB88-vdW": -0.41, "RPBE": 0.18}}, "rise_from_the_clean_face_eV": {"rev-vdW-DF2": 0.02, "r²SCAN+rVV10": 0.03, "optB88-vdW": 0.0, "RPBE": -0.02, "range": "0.05 eV, of values near zero (0.03 eV without RPBE)", "signs": "too near zero to tell"}, "in_rev-vdW-DF2": {"bonded": "no bond to the slab", "bonded_on_the_clean_face": "no bond to the slab", "bonds_to_the_slab_Å": "none, and the nearest contact is 3.33 Å", "own_bonds_Å": {"Si1–H2": 1.49, "Si1–H3": 1.49, "Si1–H4": 1.49, "Si1–Cl5": 2.08}, "bader_charge_e": -0.04, "bader_charges_e": {"Si1": 2.68, "H2": -0.64, "H3": -0.65, "H4": -0.65, "Cl5": -0.77}, "work_function_eV": {"the_layer_alone": 4.85, "with_it": 4.71}, "wavenumbers_cm-1": "17 21 49 51 71 146 508 630 633 903 908 921 2165 2180 2190", "structure_Å": "Si1 0.00 0.00 3.48; H2 -0.15 0.06 4.96; H3 -1.32 -0.19 2.82; H4 0.68 1.22 2.96; Cl5 1.19 -1.65 3.04"}, "run_times": ["a search for a fragment's layers with the learned potential PET-MAD (111 atoms): 1,681 s on 16 vCPUs (AMD EPYC).", "anneals by molecular dynamics, and relaxations with a learned potential, and not DFT (93 atoms): 109 s on one shared H100.", "relaxations with a learned potential, and not DFT, 2 runs (93 to 98 atoms): 1 to 14 s each on one shared H100.", "rev-vdW-DF2 relaxation of a slab in our DFT code, 7 runs (93 to 98 atoms): 56 to 1,218 s each on 16 vCPUs (AMD EPYC, Intel Xeon).", "rev-vdW-DF2 single point on a slab in our DFT code, with a search for lower electronic states, 4 runs (93 to 98 atoms): 30 to 790 s each on 16 vCPUs (AMD EPYC, Intel Xeon).", "a search for a fragment's poses with the learned potential PET-MAD (98 atoms): 332 s on 16 vCPUs (Intel Xeon).", "r²SCAN+rVV10 single point on a slab in our DFT code, with a search for lower electronic states, 2 runs (93 to 98 atoms): 211 to 434 s each on 16 vCPUs (Intel Xeon).", "optB88-vdW single point on a slab in our DFT code, with a search for lower electronic states, 2 runs (93 to 98 atoms): 59 to 92 s each on 16 vCPUs (AMD EPYC).", "RPBE single point on a slab in our DFT code, with a search for lower electronic states, 2 runs (93 to 98 atoms): 44 to 134 s each on 16 vCPUs (AMD EPYC, Intel Xeon).", "rev-vdW-DF2 force constants of an adsorbate by finite differences in our DFT code (98 atoms): 587 s on 16 vCPUs (Intel Xeon)."]}